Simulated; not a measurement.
{"material": "amorphous SiO₂/largely crystalline HfO₂ with an oxide layer of 75% B and 25% Tm", "family": "dipole layers between amorphous silica and largely crystalline hafnia", "design": {"dopant": "Tm", "codopant": "B", "share": 75}, "added_cations_1e14_per_cm2": {"B": 5.44, "Tm": 1.81}, "method": "Learned potentials made this structure. NEP89 quenched the two films, and PET-MAD relaxed them, and then, with every mass set to 25 u, melted the middle of the stack at 5000 K, held it at 3200 K for 4.5 ps, cooled it to 1400 K in 9 ps and then to 100 K, and relaxed it. r²SCAN in our DFT code at 500 eV (PAW, Γ point, dipole correction) then relaxed it for up to 12 steps, towards 0.12 eV/Å. Atoms tagged 0 stayed where the potentials put them, and those tagged 2 moved as one body. The undoped stacks' and crystalline oxides' values were calculated beforehand in our DFT code, with the same PAW files. A threshold shift is the vacuum step of a blank, which is the same stack with a layer of HfO₂, less this stack's. The learned potential is poor for open 4f shells, so it melted Lu in place of Tm, and only the DFT relaxation tells the two apart. There Tm is trivalent, with its 4f electrons held in the core, so their levels are left out of the gap.", "check_against_measurements": "This method missed its check: for six elements, differences between mean shifts were 0.32 V off, where 0.25 was allowed and predicting no change gives 0.44. That supports a large change's direction, and not its size. The other quantities are unchecked. No measured shift was compared for B. No measured shift was compared for Tm.", "limits": "There is no silicon channel, gate metal or fixed charge, and the layer was put at the interface by hand. The potentials have no explicit long-range electrostatics. PET-MAD's energies favour large dipoles more than r²SCAN's do, so it probably exaggerates differences between layers. The slab's free faces can set its gap. The melt's height is fixed by an assumed volume for each oxide, which the added thickness mostly repeats.", "note": "This is one small glass. Its step scatters from glass to glass by 0.6 to 1.2 V, depending on the layer, so only the mean of many is a prediction. A state's shares are as our DFT code divides it among the atoms, and another division would give other shares.", "caution": "Some of these results are doubtful; see the notes after them.", "zero_of_the_shifts": "The blank only adds HfO₂ to HfO₂, which should shift nothing, yet its vacuum step lies 0.26 ± 0.05 V from that of the stack with no layer, for an unknown cause. So the zero of these shifts is unsure by about that much, and those from the blank were mostly more negative than the measured ones. This layer's mean shift is negative from the blank and positive from the stack with no layer, so the calculation doesn't show which way it moves a threshold.", "threshold_shift_of_all_cells_V": {"mean": -0.228, "standard_error": 0.086, "cells": 127, "mean_from_the_stack_with_no_layer": 0.036}, "r2SCAN": {"vacuum_step_hafnia_less_silica_eV": -0.81, "slab_gap_eV": 3.812, "highest_filled_state_shares": {"Si": 0.0, "O": 0.94, "Hf": 0.06, "B": 0.0, "Tm": 0.0}, "lowest_empty_state_shares": {"Si": 0.0, "O": 0.4, "Hf": 0.6, "B": 0.0, "Tm": 0.0}, "threshold_shift_V": -0.437, "largest_force_left_eV_per_angstrom": 0.27, "dopants": {"B": {"effective_coordination_number": 2.95, "oxygen_bond_angstrom": 1.371, "share_of_its_oxygens_on_Si": 0.12, "share_of_its_oxygens_on_Hf": 0.75}, "Tm": {"effective_coordination_number": 4.93, "oxygen_bond_angstrom": 2.177, "share_of_its_oxygens_on_Si": 0.55, "share_of_its_oxygens_on_Hf": 0.45}}, "Si_O_Si_bridges": 45, "oxygens_on_one_Si": 6, "O_O_bonds": 0}, "structure_from_the_learned_potentials": {"cell_angstrom": [10.5, 10.5, 29.0], "elements": "Si O O O O O O Si O Si O O Si O Si Si O O O O O O O Si O Si Si Si O Si O O Si O Si O O O Si Si O O O O O O Si Si O O O O O O Si Si O O O O O Si Si O O O O Si O Si O Si Hf O O Hf O O Hf Hf Hf O O Hf O O Hf O O O O O O Hf Hf O O Hf O O O O O O O O Hf O O Hf O O Hf Hf O O Hf O O O O O O Hf O Hf O O O Hf O O O Hf Hf Hf Hf O O O O O Hf Hf O B O O B Tm O O O B Tm O O B O O O B B O", "tags": "11101010101011101001100101010110001111101001011000011100110100110100000121111222111222112121221211121112111222122122121122212111121221212121222211111111111111111111", "positions_angstrom": [[7.073, 4.052, 11.908], [3.758, 9.167, 9.614], [2.1, 5.71, 14.966], [4.388, 4.452, 6.216], [3.68, 6.155, 12.969], [7.135, 4.186, 6.149], [1.728, 0.621, 15.933], [8.097, 5.47, 6.525], [6.736, 2.533, 12.297], [2.338, 1.19, 5.961], [6.374, 1.282, 9.981], [5.652, 2.505, 7.594], [4.98, 8.119, 9.645], [7.455, 6.524, 10.086], [9.744, 5.046, 12.323], [0.326, 8.301, 8.586], [8.301, 8.336, 11.795], [5.387, 7.601, 8.194], [7.51, 8.94, 7.128], [6.72, 10.398, 12.336], [4.759, 5.095, 15.148], [2.685, 3.723, 7.929], [7.8, 0.941, 7.718], [1.267, 3.545, 10.957], [9.202, 10.196, 5.572], [6.106, 1.214, 11.594], [0.176, 9.542, 5.904], [3.659, 6.152, 14.682], [9.549, 5.746, 5.824], [3.143, 1.531, 11.162], [9.851, 6.309, 11.24], [5.148, 8.707, 5.932], [6.307, 1.23, 8.366], [0.181, 9.492, 7.518], [2.512, 9.265, 10.64], [5.806, 5.034, 12.047], [9.407, 8.175, 9.379], [4.522, 6.841, 10.58], [7.351, 5.138, 9.233], [5.132, 10.328, 6.189], [8.25, 4.758, 12.813], [1.743, 5.409, 5.989], [5.978, 4.854, 8.43], [3.523, 1.99, 9.644], [0.517, 6.892, 7.796], [2.122, 0.288, 10.933], [5.037, 6.446, 12.078], [0.481, 6.482, 6.222], [0.49, 7.967, 5.436], [2.345, 2.781, 5.503], [3.814, 0.568, 5.643], [6.213, 8.891, 10.339], [1.356, 8.402, 9.829], [10.334, 3.684, 11.725], [2.765, 4.144, 6.358], [6.256, 7.944, 6.864], [7.588, 4.001, 10.355], [5.897, 7.709, 12.653], [8.501, 5.274, 8.1], [4.513, 1.165, 11.908], [6.557, 0.323, 5.526], [7.849, 10.387, 6.457], [6.762, 8.856, 11.867], [2.662, 8.49, 12.003], [1.267, 0.123, 5.331], [0.993, 2.65, 9.617], [5.297, 0.058, 7.814], [2.272, 2.344, 8.674], [1.971, 1.234, 7.544], [5.749, 4.013, 7.04], [7.004, 6.656, 6.245], [8.753, 7.365, 10.586], [9.974, 2.192, 23.234], [3.932, 7.624, 15.186], [6.413, 7.536, 19.904], [9.109, 5.444, 19.514], [9.274, 7.189, 15.787], [3.576, 3.94, 23.66], [2.134, 7.439, 22.138], [4.725, 5.688, 23.226], [6.15, 4.795, 16.59], [8.605, 2.043, 17.252], [4.789, 4.242, 19.835], [9.972, 5.691, 23.242], [5.974, 5.69, 21.641], [6.016, 0.438, 23.608], [1.206, 2.259, 19.294], [2.057, 3.767, 20.103], [8.825, 7.442, 23.669], [4.932, 3.28, 17.119], [8.828, 0.448, 23.668], [6.698, 9.601, 17.464], [8.826, 3.939, 23.664], [4.723, 9.186, 23.232], [9.83, 9.396, 19.794], [0.724, 9.184, 21.657], [7.751, 3.955, 20.149], [9.678, 4.002, 16.969], [1.89, 4.976, 10.66], [0.767, 3.942, 23.606], [9.241, 7.425, 19.828], [0.106, 4.407, 15.261], [9.949, 3.514, 19.06], [3.252, 9.188, 21.844], [4.375, 8.816, 18.174], [8.041, 5.046, 17.853], [0.049, 7.718, 17.271], [8.503, 2.192, 21.844], [0.768, 0.441, 23.607], [7.389, 7.441, 22.135], [0.801, 2.494, 17.172], [3.576, 7.439, 23.659], [9.975, 9.19, 23.244], [4.846, 6.195, 19.77], [8.502, 9.193, 21.857], [3.248, 5.689, 21.843], [8.228, 10.136, 16.201], [0.731, 2.19, 21.651], [6.409, 1.882, 18.828], [7.74, 0.102, 20.047], [0.722, 5.694, 21.655], [3.255, 2.188, 21.85], [6.017, 3.946, 23.607], [8.31, 2.105, 19.361], [3.577, 0.437, 23.663], [2.968, 9.268, 19.442], [7.489, 8.643, 15.113], [10.018, 0.922, 19.495], [0.008, 5.742, 17.893], [7.39, 0.442, 22.14], [9.278, 9.208, 17.809], [8.501, 5.692, 21.854], [6.016, 7.436, 23.603], [6.1, 9.505, 19.358], [7.387, 3.942, 22.135], [4.762, 2.3, 19.701], [4.723, 2.189, 23.239], [6.972, 6.492, 15.698], [5.977, 2.196, 21.656], [4.571, 0.158, 19.949], [0.766, 7.441, 23.616], [5.977, 9.185, 21.65], [2.138, 3.939, 22.134], [2.14, 0.438, 22.136], [2.03, 0.501, 20.067], [0.804, 10.095, 15.8], [7.282, 1.238, 15.463], [2.294, 2.683, 11.906], [7.776, 2.283, 16.116], [5.466, 8.004, 16.496], [5.253, 6.176, 17.786], [3.238, 2.119, 18.285], [1.053, 8.71, 18.898], [0.896, 5.227, 14.594], [1.787, 6.646, 11.816], [10.038, 10.394, 15.417], [0.409, 5.69, 13.325], [7.974, 7.381, 15.48], [7.756, 3.609, 15.778], [1.194, 8.82, 16.108], [2.88, 2.648, 16.014], [1.74, 1.917, 16.326], [3.708, 2.724, 17.099], [3.18, 7.38, 20.112]]}, "structure_after_r2SCAN": {"cell_angstrom": [10.5, 10.5, 29.0], "elements": "Si O O O O O O Si O Si O O Si O Si Si O O O O O O O Si O Si Si Si O Si O O Si O Si O O O Si Si O O O O O O Si Si O O O O O O Si Si O O O O O Si Si O O O O Si O Si O Si Hf O O Hf O O Hf Hf Hf O O Hf O O Hf O O O O O O Hf Hf O O Hf O O O O O O O O Hf O O Hf O O Hf Hf O O Hf O O O O O O Hf O Hf O O O Hf O O O Hf Hf Hf Hf O O O O O Hf Hf O B O O B Tm O O O B Tm O O B O O O B B O", "tags": "11101010101011101001100101010110001111101001011000011100110100110100000121111222111222112121221211121112111222122122121122212111121221212121222211111111111111111111", "positions_angstrom": [[7.078, 3.969, 11.887], [3.87, 9.139, 9.824], [2.145, 5.588, 14.674], [4.388, 4.452, 6.216], [3.984, 6.217, 13.217], [7.135, 4.186, 6.149], [1.619, 0.595, 16.428], [8.097, 5.47, 6.525], [6.721, 2.469, 12.294], [2.338, 1.19, 5.961], [6.393, 1.264, 9.971], [5.652, 2.505, 7.594], [5.068, 8.081, 9.698], [7.512, 6.466, 10.139], [9.722, 4.941, 12.409], [0.326, 8.301, 8.586], [8.431, 8.31, 11.815], [5.387, 7.601, 8.194], [7.51, 8.94, 7.128], [6.823, 10.376, 12.311], [4.752, 4.954, 15.473], [2.685, 3.723, 7.929], [7.8, 0.941, 7.718], [1.331, 3.53, 11.072], [9.202, 10.196, 5.572], [6.131, 1.15, 11.576], [0.176, 9.542, 5.904], [3.762, 6.037, 14.901], [9.549, 5.746, 5.824], [3.167, 1.434, 11.17], [9.856, 6.192, 11.344], [5.148, 8.707, 5.932], [6.307, 1.23, 8.366], [0.181, 9.492, 7.518], [2.498, 9.167, 10.689], [5.847, 4.978, 12.061], [9.455, 8.094, 9.426], [4.666, 6.813, 10.665], [7.36, 5.114, 9.241], [5.132, 10.328, 6.189], [8.229, 4.604, 12.842], [1.743, 5.409, 5.989], [5.978, 4.854, 8.43], [3.5, 1.904, 9.639], [0.517, 6.892, 7.796], [2.149, 0.195, 11.05], [5.205, 6.444, 12.15], [0.481, 6.482, 6.222], [0.49, 7.967, 5.436], [2.345, 2.781, 5.503], [3.814, 0.568, 5.643], [6.354, 8.84, 10.322], [1.444, 8.538, 9.656], [10.394, 3.6, 11.849], [2.765, 4.144, 6.358], [6.256, 7.944, 6.864], [7.59, 3.941, 10.332], [6.075, 7.706, 12.686], [8.501, 5.274, 8.1], [4.55, 1.048, 11.881], [6.557, 0.323, 5.526], [7.849, 10.387, 6.457], [6.904, 8.84, 11.849], [2.47, 8.319, 12.022], [1.267, 0.123, 5.331], [1.048, 2.736, 9.666], [5.297, 0.058, 7.814], [2.272, 2.344, 8.674], [1.971, 1.234, 7.544], [5.749, 4.013, 7.04], [7.004, 6.656, 6.245], [8.84, 7.275, 10.643], [9.859, 2.241, 23.735], [3.801, 7.463, 15.572], [6.407, 7.538, 20.424], [8.976, 5.479, 19.938], [8.994, 7.533, 16.452], [3.462, 3.99, 24.162], [2.019, 7.488, 22.64], [4.61, 5.738, 23.728], [6.108, 4.785, 17.016], [8.539, 2.103, 17.782], [4.712, 4.278, 20.333], [9.858, 5.74, 23.744], [5.859, 5.739, 22.143], [5.901, 0.488, 24.109], [1.128, 2.315, 19.778], [1.974, 3.806, 20.597], [8.71, 7.491, 24.17], [4.859, 3.311, 17.561], [8.713, 0.497, 24.17], [6.672, 9.488, 17.96], [8.711, 3.989, 24.165], [4.608, 9.235, 23.734], [9.744, 9.533, 20.318], [0.609, 9.233, 22.158], [7.666, 4.013, 20.64], [9.654, 4.029, 17.413], [1.917, 5.003, 10.984], [0.652, 3.992, 24.108], [9.259, 7.49, 20.045], [0.214, 4.558, 15.775], [9.874, 3.59, 19.516], [3.137, 9.237, 22.346], [4.299, 8.829, 18.662], [7.94, 5.038, 18.279], [-0.121, 7.795, 17.92], [8.389, 2.241, 22.346], [0.653, 0.49, 24.108], [7.275, 7.49, 22.636], [0.722, 2.504, 17.628], [3.461, 7.488, 24.161], [9.86, 9.239, 23.745], [4.796, 6.217, 20.232], [8.388, 9.242, 22.359], [3.133, 5.738, 22.345], [8.162, 10.053, 16.645], [0.616, 2.239, 22.153], [6.313, 1.958, 19.344], [7.643, 0.145, 20.532], [0.607, 5.743, 22.156], [3.14, 2.237, 22.352], [5.902, 3.995, 24.108], [8.215, 2.168, 19.852], [3.462, 0.486, 24.164], [2.91, 9.319, 19.951], [7.171, 8.7, 15.496], [9.943, 1.023, 20.074], [-0.113, 5.767, 18.317], [7.276, 0.491, 22.642], [9.262, 9.483, 18.346], [8.387, 5.741, 22.355], [5.901, 7.485, 24.104], [6.044, 9.498, 19.836], [7.272, 3.991, 22.636], [4.658, 2.329, 20.216], [4.608, 2.238, 23.741], [6.835, 6.496, 16.09], [5.862, 2.245, 22.158], [4.521, 0.176, 20.42], [0.652, 7.49, 24.118], [5.862, 9.234, 22.151], [2.023, 3.988, 22.636], [2.025, 0.487, 22.637], [1.969, 0.572, 20.567], [0.674, 10.079, 16.281], [7.235, 1.209, 16.015], [2.376, 2.615, 11.934], [7.744, 2.277, 16.621], [5.292, 8.02, 16.933], [5.205, 6.177, 18.229], [3.166, 2.164, 18.759], [0.998, 8.808, 19.431], [0.832, 5.174, 14.804], [1.934, 6.423, 12.466], [9.939, 10.385, 15.799], [0.142, 5.56, 13.615], [7.733, 7.502, 15.945], [7.753, 3.592, 16.208], [1.028, 8.804, 16.656], [2.808, 2.617, 16.481], [1.665, 1.896, 16.8], [3.64, 2.737, 17.561], [3.177, 7.435, 20.618]]}, "notes_on_the_results": {"known_limit": "Where our DFT code holds a lanthanide's 4f shell in the core, it uses pslibrary's PAW files with an added f projector. That projector was set by agreement with VASP, so a repeat in VASP isn't wholly independent. "}, "run_times": ["melt and quench of 2 cells with the learned potential PET-MAD, 64 runs (164 atoms): 2,099 to 4,952 s each on 4 vCPUs (AMD EPYC, Intel Xeon).", "r²SCAN relaxation in our DFT code, 128 runs (164 atoms): 104 to 811 s each on 16 vCPUs (AMD EPYC, Intel Xeon).", "HSE06 single point in our DFT code, 4 runs (164 atoms): 453 to 1,046 s each on 16 vCPUs (AMD EPYC, Intel Xeon)."]}